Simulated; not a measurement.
{"formula": "Mg3Mn4S8", "space_group": "C2/m", "property": "Bader charges", "method": {"name": "r²SCAN, with Bader's analysis of the density", "program": "our DFT code", "known_error": "In our tests on over 100 crystals, our DFT code's and VASP's mean charges of an element differed by 0.01 e in the median, and by about 0.3 e at most, in perchlorates, where our DFT code's match a calculation with all the electrons."}, "notes": ["Sites are numbered by element in the order of the structure's list, and are given only where an element's atoms differ by 0.05 e or more.", "A Bader charge is not an oxidation state: in a salt it's usually smaller, and in an alloy it also counts how the atoms share the space.", "Our own script averages the atoms' charges, and gives any maximum of the density on a bond between two like atoms of a non-metal or metalloid to those atoms.", "Electrons between the atoms, as in an electride, count as an atom's unless the density has a maximum there.", "The remaining notes are on the crystal's structure and ground state.", "Without a U, r²SCAN can turn an insulating sulfide or selenide with moments into a metal, as r²SCAN did GaV₄S₈ in our tests, though most such metals had no gap in HSE06 either.", "r²SCAN can give a metal moments that are too large, or that the real one lacks, and can choose the wrong order."], "caution": "The crystal's structure or ground state is in some doubt; see the notes after the results.", "values": {"mean_charges_e": {"Mg": 1.71, "Mn": 1.33, "S": -1.3}, "charges_of_unlike_sites_e": {"Mn1": 1.31, "Mn2": 1.36, "Mn3": 1.32, "S1": -1.47, "S2": -1.25, "S3": -1.18, "S4": -1.33}, "mean_basin_volumes_Å3": {"Mg": 5.5, "Mn": 10.8, "S": 26.4}}, "structure": {"cell": {"a": 10.265, "b": 10.258, "c": 7.263, "beta": 134.92}, "sites": [["Mg", "2a", 0, 0, 0], ["Mg", "4e", 0.25, 0.25, 0], ["Mn", "2b", 0, 0.5, 0], ["Mn", "2d", 0, 0.5, 0.5], ["Mn", "4f", 0.25, 0.25, 0.5], ["S", "4g", 0, 0.2501, 0], ["S", "4h", 0, 0.2603, 0.5], ["S", "4i", 0.2609, 0, 0.4998], ["S", "4i", 0.2678, 0, 0.0342]], "relaxed_in": "r²SCAN", "starting_structure": "a calculated one from the Alexandria database"}, "ground_state": {"method": "r²SCAN", "program": "our DFT code", "energy_above_hull_meV_per_atom": 34, "magnetic_order": "ferrimagnetic", "kind_of_order_is_decided_in_this_method": false}, "notes_on_the_results": {"notes": ["The remaining notes are on the crystal's structure and ground state.", "The magnetic order is undecided, since the lowest states are too close to rank with confidence."]}, "run_times": {"this_property": ["Our DFT code, r²SCAN single point with Bader charges (15 atoms, 360 k-points, spin-polarised): 70 s on 16 vCPUs (AMD EPYC)."]}}